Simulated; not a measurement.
{"formula": "Na3U2VSe6", "space_group": "C2/m", "property": "effective masses", "method": {"name": "r²SCAN without spin–orbit coupling or phonons, as the bare bands' conductivity masses, averaged over each edge's carriers at 300 K", "program": "The DFT code and BoltzTraP2 26.3.1"}, "notes": ["A carrier's mass is the harmonic mean over directions.", "The distance to the next band is the least at one k-point, among the states within 0.1 eV of the edge.", "A density-of-states mass is that of one band with both spins which would hold as many carriers.", "The moments are held in their order, which a real crystal may have lost at 300 K. Another order, even of nearly the same energy, can halve or double a heavy mass.", "In reality an actinide's 5f bands are much changed by spin–orbit coupling and by correlation, which are left out, so the figures for any edge that is made of them are only a rough guide.", "Coordinates of k are in the reciprocal axes of the conventional cell.", "The remaining notes are on the crystal's structure and ground state.", "A partly filled 5f shell has several states in r²SCAN, and a calculation can end in one that is up to 0.1 eV per atom above the lowest, with another gap and another ranking of the magnetic orders.", "The ground state's moments on uranium are the spins alone, without the orbital moments that spin–orbit coupling brings. The real moments on uranium, and their order, may be quite different, or they may vanish.", "r²SCAN puts the filled 5f levels of uranium too high and the empty ones too low, so the real gap may be much wider than r²SCAN's.", "r²SCAN can choose the wrong magnetic order, or give one to a crystal that really has none."], "caution": "Some of these results are doubtful; see the notes after them.", "values": {"electron_mass_mₑ": 8.3, "electron_masses_by_direction_mₑ": {"along b": 4.4, "at 8° from the normal to the bc plane": 9.2, "at 8° from c": 39}, "electron_density_of_states_mass_mₑ": 6.6, "effective_density_of_conduction_states_at_300_K_per_cm3": 4.2e+20, "conduction_bottom_at": "near k = (0, 0.75, 0)", "distance_to_the_next_conduction_band_of_its_spin_eV": 0.42, "distance_to_the_conduction_bottom_of_the_other_spin_eV": 0.8, "hole_mass_mₑ": 3.6, "hole_masses_by_direction_mₑ": {"along a": 1.4, "along b": 13, "normal to the ab plane": 33}, "hole_density_of_states_mass_mₑ": 4.7, "effective_density_of_valence_states_at_300_K_per_cm3": 2.5e+20, "valence_top_at": "near k = (0, 0.75, 0)", "distance_to_the_next_valence_band_of_its_spin_eV": 0.06, "distance_to_the_valence_top_of_the_other_spin_eV": 1.81}, "structure": {"cell": {"a": 7.135, "b": 12.148, "c": 7.348, "beta": 108.95}, "sites": [["Na", "2a", 0, 0, 0], ["Na", "4g", 0, 0.3324, 0], ["U", "4h", 0, 0.1681, 0.5], ["V", "2d", 0, 0.5, 0.5], ["Se", "4i", 0.2578, 0, 0.7238], ["Se", "8j", 0.2341, 0.3411, 0.7304]], "relaxed_in": "r²SCAN", "starting_structure": "a calculated one from the Alexandria database"}, "ground_state": {"method": "r²SCAN", "program": "dft", "energy_above_hull_meV_per_atom": 12, "magnetic_order": "ferromagnetic", "kind_of_order_is_decided_in_this_method": false}, "notes_on_the_results": {"notes": ["HSE06 puts the conduction bottom at zone-boundary point k = (0.5, 0.5, −0.5), so the electrons' masses may differ from these.", "HSE06 puts the valence top at zone-boundary point k = (0, 1, 0.5), so the holes' masses may differ from these.", "The gap of these bands, 0.24 eV, is well under HSE06's, 0.69, so their edges may be other states than the real ones, or have other shapes.", "The real crystal may be a metal, without these band edges.", "The remaining notes are on the crystal's structure and ground state.", "The magnetic order is undecided, since the lowest states are too close to rank with confidence."], "on_the_method": {"known_error": "We have no test on magnets or on bands as narrow as its electrons' and holes', whose masses depend strongly on the functional, and whose real carriers often hop as small polarons."}}, "run_times": {"this_property": ["r²SCAN single point with band energies, 6 runs (12 atoms, 180 k-points, spin-polarised): from 93 s (bands at 2 k-points) to 2.7 min (bands at 268 k-points) on 16 vCPUs (Intel Xeon), summing to 13 min.", "BoltzTraP2, band interpolation and Boltzmann transport (12 atoms, 5 bands, 579 irreducible k-points): 5 s on 4 vCPUs (Intel Xeon).", "Together these used 3.6 vCPU-hours."]}}